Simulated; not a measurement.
{"formula": "BaZn2Ti2O7", "space_group": "Imm2", "property": "large polarons", "method": {"name": "r²SCAN, by Fröhlich's model and Feynman's solution of it, from the band masses, the Born charges and the vibrations at Γ", "program": "dft", "known_error": "In our tests on six simple semiconductors and halides, the electrons' coupling lay within 20% of the value that follows from measurements in five (listed by Devreese, arXiv:cond-mat/0004497) and was half of it in CuCl (whose measured phonon we took from memory), and holes, edges of d or f bands and compounds of Pb, Bi or Po weren't tested."}, "notes": ["Masses are in electron masses, at the polar phonons' energy from each band edge, and α is the Fröhlich coupling. The model leaves out short-range forces, which can trap a carrier whatever its α.", "Here k is in the reciprocal vectors of the cell that is given.", "The remaining notes are on the crystal's structure and ground state.", "The gap in r²SCAN is typically 20 to 30% too narrow, by our tests."], "values": {"electron_frohlich_coupling": 6.19, "electron_polaron_binding_meV": null, "electron_polaron_mass_m_e": null, "hole_frohlich_coupling": null, "hole_polaron_binding_meV": null, "hole_polaron_mass_m_e": null, "mean_longitudinal_polar_phonon_meV": 71}, "structure": {"cell": {"a": 3.765, "b": 16.279, "c": 4.946}, "sites": [["Ba", "2a", 0, 0, 0], ["Zn", "4d", 0, 0.2658, 0.4761], ["Ti", "4d", 0, 0.3856, 0.9916], ["O", "2b", 0, 0.5, 0.8976], ["O", "4d", 0, 0.1189, 0.4083], ["O", "4d", 0, 0.2683, 0.8793], ["O", "4d", 0, 0.3842, 0.352]], "relaxed_in": "r²SCAN", "starting_structure": "a calculated one from the Alexandria database"}, "ground_state": {"method": "r²SCAN", "program": "dft", "energy_above_hull_meV_per_atom": 59, "magnetic_order": "none"}, "notes_on_the_results": {"notes": ["ε∞ is 4.59 and ε₀ is 22.4, and 1/ε∞ − 1/ε₀, as a mean over directions, is 0.171. The longitudinal polar modes that screen most lie between 38 and 99 meV.", "Electrons, at the zone-boundary point k = (0, 1, 0): the conductivity mass is 4.4, and α uses ⟨√m⟩² = 6.4. Summed over the polar modes, α is 6.19, and with a mean phonon of 69 meV the length √(ħ/2mω) is 2.9 Å. The polaron is bound by 482 meV, and its mass is 57. With the band's anisotropy, the coupling adds to the polaron's mass, to first order, as α = 8.39 would in a round band. By direction and band, the masses run from about 2.4 to 27 or more, so one mass stands for them only roughly. The polaron's binding and mass count as no value, since so strongly coupled a carrier may well trap itself and hop, which a large polaron's model doesn't describe. Many carriers would lie further from the edge than the band was followed, so the conductivity mass and the polaron's mass are rough.", "Holes, at a point near k = (0.46, 0, 0): the conductivity mass is 3.9, and α uses ⟨√m⟩² = 4.9. Summed over the polar modes, α is 5.43, and with a mean phonon of 69 meV the length √(ħ/2mω) is 3.4 Å. The polaron is bound by 406 meV, and its mass is 32. With the band's anisotropy, the coupling adds to the polaron's mass, to first order, as α = 7.60 would in a round band. By direction and band, the masses run from about 1.5 to 23 or more, so one mass stands for them only roughly. The polaron's mass is unsure, since at so strong a coupling it rises steeply with any error in α, and the carrier may trap itself. Many carriers would lie further from the edge than the band was followed, so the conductivity mass and the polaron's mass are rough. None of these numbers for the holes counts as a value, since in r²SCAN another valley at the zone-boundary point k = (0.5, 0.5, 0.5), or a flat stretch of the band, lies within 0.05 eV of their edge, and the model leaves that out.", "Each band within 0.12 eV of an edge is calculated out to 0.4 Å⁻¹ from it, and interpolated smoothly between the calculated directions. The conductivity mass is from the carriers' mean squared speed in those bands, by Boltzmann's weights. Their kT is set to two fifths of the phonons' energy, so that a parabolic band's current would be carried at that energy.", "For the coupling and the range of masses, a band is taken as a parabola in each direction, which understates α and the polaron's mass where it flattens further out. Where it doesn't reach the phonons' energy, the parabola is fitted where it comes nearest to that, and is rough. In the coupling, a split-off band counts by its Boltzmann factor at 300 K, or is left out if it's over 0.04 eV away and flat in some direction. A polaron's mass is the conductivity mass times the factor that Feynman's whole solution gives for the ellipsoid that best fits its band."]}, "run_times": {"this_property": ["r²SCAN DFPT Γ-point phonons, permittivity and Born charges with their ground state (12 atoms, 64 k-points, further k-points of its own for the field's response): 17 s on 16 vCPUs (AMD EPYC).", "r²SCAN single point with band energies, 5 runs (12 atoms, 64 k-points): from 6 s (bands at 1 k-point) to 15 s (bands at 99 k-points) on 4 vCPUs (AMD EPYC), summing to 44 s.", "Together these used 7.5 vCPU-minutes."]}}